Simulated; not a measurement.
{"material": "amorphous Si₃₁B₂₆C₂₅H₁₈ at 1.835 g/cm³", "family": "covalent amorphous films", "design": {"base": "Si", "second": "H", "second_percent": 18, "third": "C", "third_percent": 25, "fourth": "B", "fourth_percent": 26, "packing": 77}, "nominal_atomic_percent": {"B": 26.0, "C": 25.0, "H": 18.0, "Si": 31.0}, "method": "One cell of this glass, which learned potentials quenched from the melt and DFT then relaxed. One cell's values scatter about the glass's. Springs hindered gas molecules from forming while it was hot, and where there is Si they also hinder any O from bonding to C or H. The density is an input. So fast a quench leaves far more dangling bonds than a real film has, and the composition may really crystallise or unmix. VASP then calculated the cells in r²SCAN+rVV10 at one k-point, without spin. A cell counts as relaxed if no force is over 0.15 eV/Å. A learned potential proposes how the ions follow a strain or a field, and directions in which it slides are pinned. That can leave one cell's modulus a fifth too high. The moduli are Voigt's averages, an upper bound. Neighbours are counted within 0.4 Å of the sum of their covalent radii but not across four-membered rings, and their means are over the atoms other than hydrogen. The mean bond length averages each kind of bond's median, and leaves out bonds to hydrogen. The formation energy is from the elements' crystals and molecules, whose runs had their own cutoff and k-meshes, with no correction. The electrons' responses are plain r²SCAN's. The spectrum is of independent electrons on a finer mesh, with the empty bands raised by HSE06's shift. The index is at 633 nm, from ε∞ in a finite field, with that spectrum's dispersion. A defect's absorption can pull a cell's index below √ε∞.", "check_against_measurements": {"summary": "Against measurements on deposited films, at their measured densities, this method's mean error, and its root-mean-square error in a change, were: Young's modulus 15% high and 31% (9 cases, and 4 with no value); index 31% high and 76% (10 cases, and 7 with no value); dielectric constant κ 4% low and 23% (13 cases, and 1 with no value). Over amorphous materials of all sorts, they were 1% high and 2% for 50 bond lengths, and 1% high and 13% for 53 coordination numbers. The index did no better than predicting no change. No formation energy or thermal conductivity was compared.", "properties": {"Young's modulus": {"bar": "missed, with an error in a change of 31%, against a bar of 22% and 143% for predicting no change", "least_change_taken_as_resolved": "37%"}, "dielectric constant κ": {"bar": "missed, with an error in a change of 23%, against a bar of 15% and 40% for predicting no change", "least_change_taken_as_resolved": "27%"}, "mean bond length": {"bar": "missed, with an error in a change of 2.7% among films, against a bar of 2% and 22% for predicting no change", "least_change_taken_as_resolved": "4%"}, "mean coordination number": {"bar": "missed, with an error in a change of 13% (15% among films), against a bar of 10% and 69% for predicting no change", "least_change_taken_as_resolved": "17%"}}, "failed": {"refractive index": "an error in a change of 76%, against a bar of 3.5% and 18% for predicting no change"}}, "atoms_in_the_cell": {"B": 29, "C": 29, "H": 21, "Si": 36}, "density_g_per_cm3": 1.835, "youngs_modulus_gpa": 95.245, "mean_coordination": 3.979, "mean_bond_length_angstrom": 1.926, "formation_energy_ev_per_atom": 0.262, "pressure_gpa": -2.326, "bulk_modulus_gpa": 61.36, "shear_modulus_gpa": 38.365, "hse06_gap_between_levels_at_gamma_ev": 0.475, "failures": ["It gave no response to a field. Its Born charges missed their sum rule by over 0.1 e an atom, as a stalled run's can, and it is left out."], "structure_from_the_learned_potential": {"cubic_cell_side_angstrom": 11.53, "positions_angstrom": {"B": [[4.469, 10.578, 1.654], [10.759, 5.89, 10.616], [7.911, 8.522, 9.029], [9.64, 8.738, 2.877], [3.087, 9.338, 3.925], [8.188, 11.416, 1.232], [1.664, 0.788, 1.028], [3.189, 10.435, 2.68], [9.963, 11.414, 1.284], [7.789, 3.405, 0.711], [5.134, 10.484, 7.868], [2.381, 0.427, 2.624], [9.093, 1.317, 8.276], [6.401, 4.529, 11.033], [1.995, 6.389, 5.393], [9.647, 8.402, 9.333], [6.887, 0.127, 5.848], [10.33, 8.758, 11.056], [8.871, 4.071, 4.508], [1.759, 5.944, 0.149], [6.987, 9.914, 0.717], [0.51, 0.95, 2.521], [6.623, 6.596, 9.433], [8.92, 10.589, 5.774], [9.632, 3.37, 2.025], [4.618, 6.4, 11.315], [9.113, 1.069, 0.319], [9.6, 10.229, 7.349], [6.767, 1.194, 7.498]], "C": [[6.442, 11.195, 7.355], [8.755, 2.418, 9.358], [10.016, 7.272, 10.496], [5.812, 9.835, 1.797], [9.402, 11.301, 8.448], [2.606, 9.736, 5.357], [10.337, 8.931, 7.924], [0.34, 5.396, 0.194], [10.573, 0.363, 2.673], [7.581, 0.468, 2.545], [4.552, 4.24, 1.316], [2.575, 6.811, 6.74], [3.038, 6.405, 11.325], [10.288, 4.64, 9.74], [5.445, 7.369, 10.326], [9.166, 2.993, 3.43], [7.319, 5.281, 9.979], [8.458, 4.576, 7.097], [1.557, 1.344, 3.607], [5.973, 2.141, 8.45], [8.54, 0.482, 5.334], [5.432, 5.256, 0.539], [8.532, 3.71, 6.047], [6.537, 2.968, 11.358], [9.165, 2.664, 0.666], [5.751, 11.504, 4.737], [10.413, 0.283, 11.373], [4.666, 8.971, 7.612], [7.275, 7.317, 8.189]], "H": [[5.993, 3.201, 8.187], [9.637, 5.042, 4.422], [11.082, 4.454, 8.996], [5.564, 8.802, 2.07], [2.573, 5.64, 4.665], [4.697, 4.254, 2.402], [4.877, 11.01, 5.152], [0.58, 4.349, 11.446], [1.395, 1.078, 4.652], [4.952, 1.81, 8.632], [9.846, 1.767, 7.362], [2.79, 10.779, 5.622], [5.156, 6.318, 7.033], [3.49, 4.457, 1.171], [5.92, 4.576, 4.111], [3.409, 6.227, 7.115], [6.87, 1.282, 2.343], [5.425, 0.929, 4.314], [1.859, 2.389, 3.511], [0.615, 4.568, 2.777], [3.276, 8.158, 3.739]], "Si": [[8.423, 6.448, 6.95], [10.133, 2.906, 10.559], [0.545, 9.674, 7.669], [10.607, 7.32, 7.048], [0.442, 1.152, 10.944], [3.908, 10.996, 9.615], [11.134, 10.121, 3.153], [0.804, 9.311, 11.041], [4.963, 2.543, 0.608], [7.352, 11.336, 10.826], [6.958, 8.437, 10.859], [10.542, 7.043, 3.072], [8.598, 4.285, 8.958], [6.634, 10.618, 3.341], [7.66, 10.44, 8.578], [3.714, 0.544, 0.427], [7.228, 5.261, 3.836], [8.318, 6.549, 11.177], [9.707, 10.612, 10.174], [0.706, 9.579, 5.267], [9.012, 1.126, 3.576], [1.273, 7.253, 8.061], [9.12, 9.441, 1.112], [7.064, 1.928, 9.961], [5.896, 7.608, 6.975], [11.011, 5.016, 1.917], [4.31, 8.625, 9.496], [0.243, 7.242, 4.987], [2.269, 7.686, 10.181], [7.282, 5.316, 1.449], [7.26, 7.287, 5.063], [8.33, 1.882, 6.439], [8.296, 9.222, 4.321], [3.033, 8.641, 6.779], [1.479, 11.003, 9.458], [1.484, 10.206, 1.639]]}}, "structure_relaxed_by_dft": {"cubic_cell_side_angstrom": 11.53, "positions_angstrom": {"B": [[4.443, 10.598, 1.689], [10.779, 5.886, 10.585], [7.93, 8.45, 9.086], [9.642, 8.732, 2.862], [3.15, 9.347, 3.891], [8.176, 11.382, 1.246], [1.609, 0.803, 1.008], [3.134, 10.474, 2.668], [9.935, 11.408, 1.274], [7.777, 3.454, 0.666], [5.154, 10.464, 7.902], [2.267, 0.457, 2.589], [9.143, 1.301, 8.32], [6.389, 4.576, 11.021], [1.971, 6.37, 5.373], [9.646, 8.391, 9.325], [6.951, 0.028, 5.928], [10.288, 8.731, 11.083], [8.811, 4.005, 4.5], [1.771, 5.964, 0.134], [6.947, 9.932, 0.712], [0.474, 1.028, 2.504], [6.607, 6.619, 9.416], [8.921, 10.556, 5.796], [9.612, 3.397, 1.975], [4.627, 6.423, 11.311], [9.036, 1.033, 0.301], [9.602, 10.229, 7.356], [6.791, 1.126, 7.498]], "C": [[6.524, 11.105, 7.435], [8.743, 2.435, 9.349], [10.039, 7.261, 10.466], [5.789, 9.85, 1.824], [9.471, 11.279, 8.485], [2.635, 9.74, 5.309], [10.358, 8.935, 7.929], [0.344, 5.417, 0.17], [10.561, 0.363, 2.67], [7.556, 0.467, 2.555], [4.58, 4.281, 1.364], [2.6, 6.817, 6.706], [3.063, 6.4, 11.34], [10.289, 4.644, 9.731], [5.42, 7.371, 10.294], [9.138, 3.0, 3.413], [7.301, 5.308, 9.965], [8.442, 4.586, 7.074], [1.488, 1.406, 3.608], [6.0, 2.123, 8.397], [8.648, 0.475, 5.325], [5.442, 5.304, 0.554], [8.501, 3.674, 6.045], [6.506, 3.025, 11.328], [9.131, 2.656, 0.654], [5.804, 11.395, 4.834], [10.382, 0.271, 11.357], [4.646, 8.971, 7.621], [7.308, 7.325, 8.178]], "H": [[5.998, 3.172, 8.071], [9.397, 5.119, 4.258], [11.084, 4.409, 8.996], [5.528, 8.812, 2.101], [2.506, 5.55, 4.682], [4.865, 4.193, 2.423], [4.975, 10.818, 5.249], [0.568, 4.36, 11.426], [1.317, 1.154, 4.658], [4.973, 1.796, 8.587], [9.92, 1.724, 7.41], [2.818, 10.785, 5.598], [5.163, 6.293, 7.087], [3.529, 4.585, 1.38], [5.976, 4.562, 4.101], [3.425, 6.21, 7.076], [6.833, 1.271, 2.345], [5.388, 0.819, 4.476], [1.917, 2.403, 3.484], [0.611, 4.519, 2.752], [3.472, 8.193, 3.699]], "Si": [[8.45, 6.448, 6.922], [10.115, 2.903, 10.559], [0.576, 9.654, 7.653], [10.628, 7.311, 7.048], [0.396, 1.208, 10.94], [3.898, 10.992, 9.647], [11.134, 10.138, 3.156], [0.794, 9.316, 11.077], [4.874, 2.616, 0.53], [7.247, 11.448, 10.898], [6.86, 8.488, 10.859], [10.54, 7.035, 3.069], [8.601, 4.292, 8.93], [6.645, 10.597, 3.366], [7.698, 10.483, 8.811], [3.668, 0.563, 0.438], [7.214, 5.347, 3.79], [8.309, 6.616, 11.101], [10.022, 10.529, 10.118], [0.72, 9.602, 5.244], [9.015, 1.092, 3.565], [1.287, 7.242, 8.029], [9.102, 9.425, 1.113], [7.049, 1.979, 9.95], [5.871, 7.601, 7.012], [11.023, 5.022, 1.893], [4.245, 8.618, 9.504], [0.247, 7.266, 4.975], [2.208, 7.67, 10.167], [7.284, 5.393, 1.401], [7.245, 7.317, 5.09], [8.386, 1.838, 6.464], [8.322, 9.226, 4.33], [3.063, 8.638, 6.719], [1.441, 11.025, 9.447], [1.466, 10.158, 1.648]]}}, "run_times": ["melt and quenches on learned NEPs in LAMMPS, and an anneal on PET-MAD-S 1.6, 6 runs (113 to 115 atoms): 3,670 to 6,184 s each on 4 vCPUs (AMD EPYC, Intel Xeon).", "r²SCAN+rVV10 relaxation in VASP, 6 runs (113 to 115 atoms): 472 to 877 s each on 16 vCPUs (AMD EPYC, Intel Xeon).", "r²SCAN response to a field in VASP, 2 runs (113 to 115 atoms): 579 to 883 s each on 16 vCPUs (Intel Xeon).", "r²SCAN+rVV10 force constants in VASP (113 atoms): 891 s on 16 vCPUs (Intel Xeon).", "r²SCAN+rVV10 elastic constants in VASP, 6 runs (113 to 115 atoms): 620 to 1,086 s each on 16 vCPUs (AMD EPYC, Intel Xeon).", "HSE06 levels in VASP, 4 runs (113 to 115 atoms): 99 to 121 s each on 16 vCPUs (AMD EPYC, Intel Xeon).", "r²SCAN optical spectrum in VASP, 4 runs (113 to 115 atoms): 320 to 535 s each on 16 vCPUs (AMD EPYC, Intel Xeon).", "r²SCAN response to a field in VASP, with no result, 2 runs: 61 to 75 s each on 16 vCPUs (AMD EPYC).", "a step, with no result: 11,966 s on 16 vCPUs (AMD EPYC)."]}